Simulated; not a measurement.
{"formula": "CuMnO2", "space_group": "C2/m", "property": "the band gap in LAK, TASK, mTASK or HLE17, semilocal stand-ins for a hybrid", "method": {"name": "a meta-GGA made for gaps, starting from the crystal as relaxed in r²SCAN+U (U = 1.7 eV on Mn)", "program": "VASP 6.6.1", "settings": {"functional": "LAK"}, "run_in": "LAK", "in_general": "Each meta-GGA is self-consistent on the ground state's structure and magnetic order, without spin–orbit coupling. In our tests against measured gaps, mean errors for s–p semiconductors and wide-gap insulators were: TASK +0.1 and −0.5 eV, mTASK +0.4 and +0.5, LAK −0.2 and −2.4, HLE17 −0.3 and −1.7, and r²SCAN −0.6 and −2.5. All were low for oxides with empty d shells, and TASK averaged −0.7 in oxides and fluorides. VASP gives the levels, and our own scripts find the band edges. Any check in GPAW calls Libxc through a wrapper of our own for LAK and HLE17, and makes some of its PAW files afresh."}, "values": {"band_gap_in_LAK_in_eV": 0.84, "excess_of_the_least_direct_gap_over_the_band_gap_in_LAK_in_eV": 0.35}, "structure": {"cell": {"a": 5.617, "b": 2.895, "c": 5.87, "beta": 103.99}, "sites": [["Cu", "2a", 0, 0, 0], ["Mn", "2d", 0, 0.5, 0.5], ["O", "4i", 0.0937, 0, 0.3197]], "relaxed_in": "r²SCAN+U (U = 1.7 eV on Mn)", "starting_structure": "a calculated one from the Materials Project"}, "notes_on_the_results": {"notes": ["Band gap in LAK, by VASP, on the structure and in the magnetic order that r²SCAN+U gave: 0.84 eV, indirect. The least direct gap is 1.19 eV. That is in the zone of the magnetic cell, which is twice as large as the crystal's primitive cell and folds its bands. It has no U, but was started by a run in r²SCAN with one, in the ground state's filling of the d orbitals, and kept that filling.", "Band gap in r²SCAN+U itself, by our DFT code in the ground state: 0.75 eV, indirect.", "Moments within atomic spheres in LAK: Mn 3.33 μB (r²SCAN+U has 3.39)."]}, "run_times": {"this_calculation": ["VASP, LAK ground state and band-edge search, including its r²SCAN+U start (8 atoms, 216 k-points, spin-polarised): 33 min on 16 vCPUs (AMD EPYC)."]}}